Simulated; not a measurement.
{"formula": "ZrSe2", "space_group": "P-3m1", "property": "the optical frequencies, with the atoms that move in each", "method": {"name": "lattice dynamics at Γ, starting from the crystal as relaxed in LAK", "program": "VASP 6.6.1", "run_in": "LAK", "as_run": ["VASP calculated the vibrations at Γ from displacements in LAK, for the relaxed crystal."], "in_general": "The harmonic frequencies at the zone centre of the primitive cell are calculated in the ground state's own method and magnetic order, for a metal or an insulator. They leave out the longitudinal shift, anharmonicity and the rest of the zone, so they can't show that a crystal is stable. Against 15 or more crystals' measurements, r²SCAN's and HSE06's highest frequency was typically 2 or 3% off, more if soft. Our DFT code gives the force constants, or VASP the forces on displaced atoms, from which our own scripts take them. The scripts impose the crystal's symmetry and the acoustic sum rule, and find the modes."}, "notes": ["VASP calculated the vibrations at Γ from displacements in LAK, for the relaxed crystal."], "structure": {"cell": {"a": 3.862, "c": 6.422}, "sites": [["Zr", "1a", 0, 0, 0], ["Se", "2d", "1/3", "2/3", 0.2438]], "relaxed_in": "LAK", "starting_structure": "a calculated one from the Materials Project"}, "values": {"lowest_optical_vibration_at_Γ_in_cm⁻¹": 102, "highest_vibration_at_Γ_without_the_longitudinal_shift_in_cm⁻¹": 245}, "notes_on_the_results": {"notes": ["Optical vibrations at Γ in cm⁻¹, each with the element that has the largest share of its kinetic energy: 102 (×2, 63% Zr), 144 (×2, 100% Se), 190 (100% Se), 245 (63% Zr). In a polar crystal these are the transverse frequencies.", "Each element's frequency in cm⁻¹, if one of its atoms moved in every primitive cell, all in step, with the other atoms held, as a root mean square over sites and directions: Zr 131 and Se 134. That leaves out the forces between an atom and its own copies, the nearest 3.9 Å away, so an atom that moved alone could be far faster. The root mean square of all the frequencies at Γ, with the three acoustic ones as zero, is 133 cm⁻¹."]}, "run_times": {"this_calculation": ["VASP, LAK forces in one displaced cell for Γ phonons, 3 runs (3 atoms, 240 k-points): 35 to 53 s each on 16 vCPUs (AMD EPYC), summing to 2.2 min."]}}